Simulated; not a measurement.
{"formula": "K3Mg2SbO6", "space_group": "C2/m", "property": "relaxed structure and formation energy", "method": {"name": "r²SCAN", "program": "dft", "known_error": "On oxides and halides in our tests, it missed measured formation enthalpies by 0.07 eV per atom and volumes by 1% on average. Its competing phases and elements may have used any of our builds. Put on one zero, their energies agreed within 0.13 meV per atom in nine of ten, but about one magnetic run in fifty ended in another state."}, "notes": ["A learned potential took the relaxation's first steps, and DFT finished it. No distortion of lower symmetry was looked for, except any that an order of spins or orbitals brings, so the crystal may be unstable against one.", "The values with spin–orbit coupling rest on a further run, with no atom moved. All the others leave it out.", "The hull is built from a list of measured and predicted phases of these elements, in the same method. Most of those were relaxed by a learned potential and then loosely by DFT, which in a few left the potential's cell as it was.", "A label such as K1 counts that element's sites, in the structure's order.", "The formation energy is relative to bcc K, hcp Mg, rhombohedral Sb and O₂ molecules.", "Our list of phases has no other structure of this formula, so none was compared.", "The gap in r²SCAN is typically 20 to 30% too narrow, by our tests."], "structure": {"cell": {"a": 5.453, "b": 9.455, "c": 6.324, "beta": 106.63}, "sites": [["K", "2a", 0, 0, 0], ["K", "4g", 0, 0.3264, 0], ["Mg", "4h", 0, 0.1664, 0.5], ["Sb", "2d", 0, 0.5, 0.5], ["O", "4i", 0.2457, 0, 0.679], ["O", "8j", 0.2165, 0.3429, 0.6762]], "relaxed_in": "r²SCAN", "before_relaxation": {"source": "a calculated one from the Alexandria database", "space_group": "C2/m", "cell": {"a": 5.541, "b": 9.608, "c": 6.388, "beta": 106.75}, "sites": [["K", "2a", 0, 0, 0], ["K", "4g", 0, 0.3271, 0], ["Mg", "4h", 0, 0.1664, 0.5], ["Sb", "2d", 0, 0.5, 0.5], ["O", "4i", 0.2459, 0, 0.679], ["O", "8j", 0.2167, 0.3429, 0.6764]]}}, "values": {"formation_energy_eV_per_atom": -2.135, "energy_above_hull_meV_per_atom": 17, "cohesive_energy_eV_per_atom": 4.26, "band_gap_eV": 4.0, "gap_is_direct": false, "least_direct_gap_eV": 4.21, "density_g_per_cm3": 4.08, "volume_Å3_per_atom": 13.02, "magnetic_order": "none", "formation_energy_with_spin_orbit_eV_per_atom": -2.132, "band_gap_with_spin_orbit_eV": 4.0, "least_direct_gap_with_spin_orbit_eV": 4.21, "dimensions_of_bonding": 3, "is_polar": false, "nearest_neighbours_Å": {"Sb–O": 2.02, "Mg–O": 2.15, "K–O": 2.64}, "neighbours": {"K1": "6 O (4 at 2.64 and 2 at 2.73 Å)", "K2": "6 O (2 at 2.64, 2 at 2.67 and 2 at 2.71 Å)", "Mg": "6 O (2 at 2.15 and 4 at 2.16 Å) [MgO₆ octahedron, angles 79 to 98°]", "Sb": "6 O (4 at 2.02 and 2 at 2.03 Å) [SbO₆ octahedron, angles 85 to 95°]", "O1": "1 Sb at 2.03 Å, 2 Mg at 2.16 Å and 3 K (2 at 2.67 and 1 at 2.73 Å)", "O2": "1 Sb at 2.02 Å, 2 Mg at 2.15 and 2.16 Å and 3 K (2 at 2.64 and 1 at 2.71 Å)"}, "shortest_distances_of_other_pairs_Å": {"K–K": 3.09, "Mg–Mg": 3.15, "Mg–Sb": 3.15, "K–Mg": 3.51, "K–Sb": 3.54}, "lowest_mixture_of_other_formulas": [{"formula": "K3SbO4", "space_group": "P-1", "share_of_atoms": 0.667, "formation_energy_eV_per_atom": -1.741, "structure_is_by_analogy": true}, {"formula": "MgO", "space_group": "Fm-3m", "share_of_atoms": 0.333, "formation_energy_eV_per_atom": -2.973, "structure_is_from": "the Materials Project"}], "energy_above_that_mixture_meV_per_atom": 17}, "notes_on_the_results": {"notes": ["Through its 6 O, Mg shares edges with 3 Mg and 3 Sb. Through its 6 O, Sb shares edges with 6 Mg. That count leaves out K.", "No moments survive from a start with parallel spins.", "The band gap is indirect, from the zone-boundary point k = (0, 1, 0.5) to Γ. The least direct gap lies at Γ. Here k is in the reciprocal axes of the conventional cell."]}, "run_times": {"relaxation_and_ground_state": ["The learned potential PET-MAD, first guess at the structure, which DFT may not use (12 atoms): 11 s on 4 vCPUs (Intel Xeon).", "r²SCAN single point, 3 runs (12 atoms): from 10 s (240 k-points) to 19 s (80 k-points, spin-polarised) on 4 vCPUs, summing to 40 s.", "r²SCAN relaxation (12 atoms, 80 k-points, 4 steps): 4 s on 16 vCPUs (AMD EPYC).", "r²SCAN single point with band energies (12 atoms, 80 k-points, bands at 115 k-points): 6 s on 16 vCPUs (AMD EPYC).", "r²SCAN single point with band energies (12 atoms, 80 k-points, bands at 11 k-points): 9 s on 4 vCPUs (Intel Xeon).", "r²SCAN+SOC single point with band energies (12 atoms, 45 k-points, bands at 11 k-points): 9 s on 16 vCPUs (AMD EPYC).", "Together these used 9.1 vCPU-minutes."]}}